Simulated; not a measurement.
{"formula": "Fe9O10", "space_group": "P-1", "property": "relaxed structure and formation energy", "method": {"name": "r²SCAN+U (U = 2.5 eV on Fe)", "program": "dft", "known_error": "On oxides and halides with a U in our tests, it missed measured formation enthalpies by 0.03 eV per atom and volumes by 1% on average. Its competing phases and elements may have used one too. Put on one zero, their energies agreed within 0.13 meV per atom in nine of ten, but about one magnetic run in fifty ended in another state."}, "notes": ["A learned potential took the relaxation's first steps, and DFT finished it. No distortion of lower symmetry was looked for, except any that an order of spins or orbitals brings, so the crystal may be unstable against one.", "The hull is built from a list of measured and predicted phases of these elements, in the same method. Most of those were relaxed by a learned potential and then loosely by DFT, which in a few left the potential's cell as it was.", "The energies of the metals with a U, and of O₂, F₂ and Cl₂, each have a shift that is fitted to measured formation enthalpies.", "A label such as Fe1 counts that element's sites, in the structure's order.", "The formation energy is relative to Fe's fitted energy and O₂'s fitted energy.", "Our list of phases has no other structure of this formula, so none was compared.", "In our tests on oxides, the gap in r²SCAN with a U missed measured ones by 0.5 eV on average, and was about as often too wide as too narrow.", "r²SCAN+U can choose the wrong magnetic order, or give one to a crystal that really has none."], "caution": "Some of these results are doubtful; see the notes after them.", "values": {"formation_energy_eV_per_atom": -1.478, "energy_above_hull_meV_per_atom": 42, "band_gap_eV": 1.17, "gap_is_direct": false, "least_direct_gap_eV": 1.3, "density_g_per_cm3": 5.55, "volume_Å3_per_atom": 10.44, "magnetic_order": "ferrimagnetic", "kind_of_order_is_decided_in_this_method": true, "net_moment_μB_per_formula_unit": 6.0, "dimensions_of_bonding": 3, "is_polar": false, "nearest_neighbours_Å": {"Fe–O": 2.02}, "neighbours": {"Fe1, Fe2, Fe3 and Fe5": "6 O at 2.03 to 2.26 Å [FeO₆ octahedron, uneven bonds, angles 82 to 104°]", "Fe4": "6 O at 2.02 to 2.12 Å [FeO₆ octahedron, angles 83 to 103°]", "O1": "6 Fe at 2.03 to 2.23 Å", "O2, O3 and O4": "5 Fe at 2.02 to 2.23 Å", "O5": "6 Fe at 2.11 to 2.26 Å"}, "shortest_distances_of_other_pairs_Å": {"Fe–Fe": 2.87}, "lowest_mixture_of_other_formulas": [{"formula": "Fe3O4", "space_group": "Imma", "share_of_atoms": 0.921, "formation_energy_eV_per_atom": -1.65, "structure_is_from": "the Materials Project"}, {"formula": "Fe", "share_of_atoms": 0.079}], "energy_above_that_mixture_meV_per_atom": 42}, "structure": {"cell": {"a": 5.263, "b": 6.1, "c": 6.821, "alpha": 103.55, "beta": 97.33, "gamma": 107.57}, "sites": [["Fe", "1a", 0, 0, 0], ["Fe", "2i", 0.1928, 0.8909, 0.3869], ["Fe", "2i", 0.2004, 0.4022, 0.3845], ["Fe", "2i", 0.3705, 0.7906, 0.8011], ["Fe", "2i", 0.4134, 0.3057, 0.8039], ["O", "2i", 0.1101, 0.9481, 0.7036], ["O", "2i", 0.1197, 0.4406, 0.6797], ["O", "2i", 0.3197, 0.329, 0.1122], ["O", "2i", 0.3304, 0.8656, 0.0975], ["O", "2i", 0.4992, 0.2341, 0.4827]], "relaxed_in": "r²SCAN+U (U = 2.5 eV on Fe)", "before_relaxation": {"source": "a calculated one from the Materials Project", "space_group": "P-1", "cell": {"a": 5.357, "b": 6.143, "c": 6.885, "alpha": 103.28, "beta": 97.4, "gamma": 107.38}, "sites": [["Fe", "1a", 0, 0, 0], ["Fe", "2i", 0.1929, 0.8889, 0.3879], ["Fe", "2i", 0.2014, 0.4037, 0.3857], ["Fe", "2i", 0.3813, 0.795, 0.8008], ["Fe", "2i", 0.4074, 0.3057, 0.8043], ["O", "2i", 0.112, 0.9462, 0.7045], ["O", "2i", 0.1219, 0.4468, 0.6841], ["O", "2i", 0.3226, 0.3301, 0.1122], ["O", "2i", 0.3314, 0.8681, 0.0977], ["O", "2i", 0.499, 0.234, 0.4833]]}}, "notes_on_the_results": {"notes": ["Through its 6 O, each Fe shares edges with 10 to 11 Fe, and corners with 4 to 6 Fe (Fe–O–Fe 165 to 177°).", "The lowest calculated mixture of competing phases rests on the fitted energy of Fe, with which that metal's compounds are usually off by 0.1 eV for each of its atoms, and seldom by over 0.3. Alloys and other metal-rich compounds of Fe are left out in r²SCAN+U, and one of them might lower the mixture.", "Occupations of the d shells' natural orbitals, out of 1 for each spin, with U = 2.5 eV on Fe: Fe1, majority 1.00 × 3, 0.99 × 2 and minority 0.92, 0.15, 0.10, 0.05, 0.04; Fe2, majority 1.00 × 3, 0.99 × 2 and minority 0.98, 0.14, 0.09, 0.04 × 2; Fe3, majority 1.00 × 2, 0.99 × 3 and minority 0.94, 0.16, 0.09, 0.05, 0.04; Fe4, majority 1.00 × 3, 0.99 × 2 and minority 0.27, 0.26, 0.14, 0.11, 0.08. Other sites are left out.", "The electrons with a U may settle in several states, and this is the lowest that a search found in this cell.", "The band gap runs from the top of the valence bands at Γ in the majority spin to the bottom of the conduction bands at a point near k = (−0.41, 0.07, 0.13) in the other. The least direct gap within one spin lies at a point near k = (−0.44, 0.27, 0.15). Here k is in the reciprocal axes of the conventional cell."]}, "run_times": {"relaxation_and_ground_state": ["The learned potential PET-OMat, first guess at the structure, which DFT may not use (19 atoms): 10 s on 4 vCPUs (AMD EPYC).", "r²SCAN+U single point, 5 runs (19 atoms, spin-polarised): from 19 s (36 k-points, light settings) to 94 s (60 k-points) on 4 vCPUs, summing to 4.2 min.", "r²SCAN+U single point (19 atoms, 256 k-points, spin-polarised): 5 s on one H100 GPU.", "r²SCAN+U single point, 59 runs: from 11 s (19 atoms, 120 k-points, light settings) to 63 s (19 atoms, 210 k-points, spin-polarised) on 16 vCPUs, summing to 34 min.", "r²SCAN+U search for the lowest filling of the orbitals, 2 runs (19 atoms, 18 k-points, spin-polarised, light settings): 46 s to 8.8 min each on 4 vCPUs.", "r²SCAN+U relaxation (19 atoms, 120 k-points, spin-polarised, 9 steps): 8 s on one H100 GPU.", "r²SCAN+U relaxation (19 atoms, 60 k-points, spin-polarised, 7 steps): 32 s on 16 vCPUs (AMD EPYC).", "r²SCAN+U single point with band energies, 2 runs (19 atoms, 210 k-points, spin-polarised): 30 s (bands at 60 k-points) and 39 s (bands at 186 k-points) on 16 vCPUs (AMD EPYC).", "Together these used 10 vCPU-hours and 13 s of an H100."]}}